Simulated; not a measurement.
{"formula": "SrCaZnSbAs", "space_group": "Cmc2_1", "property": "orbital make-up of the electronic states", "method": {"name": "r²SCAN+rVV10, with Löwdin's projections of the states", "program": "our DFT code", "known_error": "In our tests on 61 crystals, our DFT code and VASP agreed within 0.05 eV on a centre and 1 point on a share nine times in ten, but another choice of orbitals often changes a share by 10 to 60% of itself, and typically moves a centre by 0.1 eV, or by 0.3 for an early metal's d and 0.7 for a metal's p."}, "notes": ["Our DFT code projects the states on free atoms' orbitals, made orthogonal by Löwdin's method, and our own script averages over energy, so counts and shares are approximate.", "A shell's centre is the mean energy of the middle 80% of its filled states, over all its element's atoms, and its marks are the means around their 10% and 90% points. Its count includes its share of the bonds, so a formally empty shell has one too.", "In our tests against measurement (in arXiv:1505.05245 and arXiv:2007.11150), r²SCAN put the d states of Zn and Cd 1.6 to 3.2 eV too high.", "Energies are from the valence-band top, and states are counted down to −17 eV. A shell may have gaps between its marks, so its centre is a mean and needn't be a level. Weight in a distant band can pull a mark far out, and the centre too.", "The shares of the highest filled and the lowest empty state are means over any states that are degenerate with them. Those within 0.3 eV can differ, since a flatter band nearby can outweigh that state.", "The rest of the states lies in shells that aren't named, such as most elements' outer s, or in no orbital, as between the atoms. Most metals' empty p shells aren't projected on, so their neighbours' counts and shares take in part of that weight.", "The empty d shells of Sr and Ca are projected on for the shares, and not for the counts.", "The d shells of Sr and Ca are wide enough to take in part of the neighbours' states, so their weight in the filled states can be too high.", "These states are calculated without spin–orbit coupling, which would split Sb 5p.", "The remaining notes are on the crystal's structure and ground state.", "Without spin–orbit coupling, a narrow gap in r²SCAN+rVV10 of a compound of Sb, Te, Hg or Tl can be too wide as well as too narrow.", "With spin–orbit coupling a gap in r²SCAN+rVV10 is usually too narrow, so it needn't be nearer the real one than the gap without."], "values": {"filled_shells": {"Zn 3d": {"electrons_per_atom": 10.0, "centre_eV": -7.39, "lower_mark_eV": -7.5, "upper_mark_eV": -7.2}, "Sb 5s": {"electrons_per_atom": 1.8, "centre_eV": -9.2, "lower_mark_eV": -9.6, "upper_mark_eV": -6.1}, "Sb 5p": {"electrons_per_atom": 4.8, "centre_eV": -2.06, "lower_mark_eV": -4.1, "upper_mark_eV": -1.0}, "As 4s": {"electrons_per_atom": 1.8, "centre_eV": -10.56, "lower_mark_eV": -11.0, "upper_mark_eV": -7.8}, "As 4p": {"electrons_per_atom": 4.8, "centre_eV": -2.22, "lower_mark_eV": -4.3, "upper_mark_eV": -1.1}}, "shares_within_0.3_eV_of_the_valence_band_top_percent": {"Sb 5p": 47, "As 4p": 39, "Ca 3d": 5, "Sr 4d": 4, "Zn 3d": 2, "the rest": 3}, "shares_within_0.3_eV_of_the_conduction_band_bottom_percent": {"Ca 3d": 37, "Sr 4d": 35, "As 4p": 4, "Sb 5p": 4, "Sb 5s": 1, "the rest": 18}, "shares_of_the_highest_filled_state_percent": {"Sb 5p": 57, "As 4p": 37, "Zn 3d": 2, "Ca 3d": 1, "Sr 4d": 1, "the rest": 2}, "shares_of_the_lowest_empty_state_percent": {"Sr 4d": 37, "Ca 3d": 37, "As 4p": 3, "Sb 5p": 3, "Sb 5s": 1, "Zn 3d": 1, "the rest": 19}}, "structure": {"cell": {"a": 4.406, "b": 17.424, "c": 6.981}, "sites": [["Sr", "4a", 0, 0.1928, 0], ["Ca", "4a", 0, 0.0167, 0.2731], ["Zn", "4a", 0, 0.4113, 0.1219], ["Sb", "4a", 0, 0.165, 0.516], ["As", "4a", 0, 0.4427, 0.4902]], "relaxed_in": "r²SCAN+rVV10", "starting_structure": "a calculated one from the Open Quantum Materials Database"}, "ground_state": {"method": "r²SCAN+rVV10", "program": "our DFT code", "energy_above_hull_meV_per_atom": 0, "magnetic_order": "none"}, "run_times": {"this_property": ["Our DFT code, r²SCAN+rVV10 single point with density of states, 2 runs (10 atoms, 245 k-points, 1,352-point k-mesh for the density of states): 58 to 67 s each on 16 vCPUs (AMD EPYC).", "Of these, the runs added for the analysis of the shells (methods run: r²SCAN+rVV10) used 18 vCPU-minutes.", "Of these, the runs added for the analysis of the band edges (methods run: r²SCAN+rVV10) used 15 vCPU-minutes.", "A calculation may also rest on runs that weren't added for it."]}}